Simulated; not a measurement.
{"material": "amorphous SiO₂/largely crystalline HfO₂ with an oxide layer of 75% Tl and 25% Lu", "family": "dipole layers between amorphous silica and largely crystalline hafnia", "design": {"dopant": "Tl", "codopant": "Lu", "share": 25}, "added_cations_1e14_per_cm2": {"Lu": 1.81, "Tl": 5.44}, "method": "Learned potentials made this structure. NEP89 quenched the two films, and PET-MAD relaxed them, and then, with every mass set to 25 u, melted the middle of the stack at 5000 K, held it at 3200 K for 4.5 ps, cooled it to 1400 K in 9 ps and then to 100 K, and relaxed it. r²SCAN at 500 eV (PAW, Γ point, dipole correction) then relaxed it for up to 12 steps, towards 0.12 eV/Å. Atoms tagged 0 stayed where the potentials put them, and those tagged 2 moved as one body. The undoped stacks' and crystalline oxides' values were calculated beforehand in the DFT code, with the same PAW files. A threshold shift is the vacuum step of a blank, which is the same stack with a layer of HfO₂, less this stack's.", "check_against_measurements": "This method missed its check: for six elements, differences between mean shifts were 0.32 V off, where 0.25 was allowed and predicting no change gives 0.44. That supports a large change's direction, and not its size. The other quantities are unchecked. No measured shift was compared for Lu. No measured shift was compared for Tl.", "limits": "There is no silicon channel, gate metal or fixed charge, and the layer was put at the interface by hand. The potentials have no explicit long-range electrostatics. PET-MAD's energies favour large dipoles more than r²SCAN's do, so it probably exaggerates differences between layers. The slab's free faces can set its gap. The melt's height is fixed by an assumed volume for each oxide, which the added thickness mostly repeats.", "note": "This is one small glass. Its step scatters from glass to glass by 0.6 to 1.2 V, depending on the layer, so only the mean of many is a prediction. A state's shares are as the DFT code divides it among the atoms, and another division would give other shares.", "zero_of_the_shifts": "The blank only adds HfO₂ to HfO₂, which should shift nothing, yet its vacuum step lies 0.26 ± 0.05 V from that of the stack with no layer, for an unknown cause. So the zero of these shifts is unsure by about that much, and those from the blank were mostly more negative than the measured ones.", "threshold_shift_of_all_cells_V": {"mean": -0.872, "standard_error": 0.071, "cells": 125, "mean_from_the_stack_with_no_layer": -0.607}, "r2SCAN": {"vacuum_step_hafnia_less_silica_eV": -1.083, "slab_gap_eV": 2.977, "highest_filled_state_shares": {"O": 0.59, "Si": 0.02, "Hf": 0.02, "Tl": 0.37, "Lu": 0.0}, "lowest_empty_state_shares": {"O": 0.4, "Si": 0.01, "Hf": 0.56, "Tl": 0.02, "Lu": 0.01}, "threshold_shift_V": 0.117, "largest_force_left_eV_per_angstrom": 0.261, "dopants": {"Lu": {"effective_coordination_number": 4.73, "oxygen_bond_angstrom": 2.167, "share_of_its_oxygens_on_Si": 0.5, "share_of_its_oxygens_on_Hf": 0.6}, "Tl": {"effective_coordination_number": 4.29, "oxygen_bond_angstrom": 2.688, "share_of_its_oxygens_on_Si": 0.7, "share_of_its_oxygens_on_Hf": 0.52}}, "Si_O_Si_bridges": 40, "oxygens_on_one_Si": 16, "O_O_bonds": 0}, "HSE06_on_that_structure": {"vacuum_step_hafnia_less_silica_eV": -1.135, "slab_gap_eV": 3.711}, "structure_from_the_learned_potentials": {"cell_angstrom": [10.5, 10.5, 29.0], "elements": "O Si Si Si O O O Si O O O O O O O Si O O Si Si O O Si O O Si O O Si O Si O Si O Si O O O Si O O O O O Si Si O O O Si O O O O Si O O Si O O O O O Si O Si O Si Si Si O O O O Hf O O O Hf Hf O Hf O Hf Hf O O Hf O O O O Hf O O O O Hf Hf O O O Hf O O Hf O O O O Hf O Hf Hf O O Hf Hf Hf O O O O O O O O O Hf O O Hf Hf Hf Hf O O O O Hf O O O O Tl Tl O O Tl Lu O Tl O O Tl Tl O Lu", "tags": "00010101100101010011101101110001011110000001000010010101011110101100010112121211111222221212111212222222112122211212121121221211112122121122211111111111111111", "positions_angstrom": [[7.743, 0.365, 5.619], [9.655, 6.299, 8.238], [7.18, 1.645, 6.494], [9.824, 7.454, 10.936], [1.966, 5.513, 5.821], [2.972, 4.138, 9.824], [10.245, 7.582, 7.453], [1.952, 9.063, 10.324], [1.534, 0.005, 10.946], [6.762, 8.245, 5.425], [7.498, 1.3, 8.072], [9.561, 0.497, 10.242], [8.402, 5.485, 7.588], [3.922, 8.195, 13.726], [0.429, 5.288, 8.16], [4.776, 6.301, 16.877], [3.124, 0.401, 6.846], [3.268, 7.054, 7.584], [5.614, 0.954, 16.58], [0.936, 0.853, 14.839], [9.882, 6.362, 12.12], [9.973, 4.476, 5.868], [4.092, 4.996, 10.749], [0.742, 7.991, 10.4], [5.882, 6.712, 7.412], [0.574, 5.916, 13.153], [8.946, 8.694, 11.463], [7.164, 10.125, 10.189], [1.796, 0.036, 7.716], [5.55, 1.588, 6.295], [4.544, 6.226, 8.17], [4.893, 5.896, 15.376], [3.195, 3.532, 8.262], [9.124, 6.7, 9.692], [0.485, 2.975, 12.739], [8.075, 0.394, 12.576], [1.157, 4.463, 12.688], [1.057, 1.199, 8.61], [6.973, 10.341, 8.621], [4.412, 6.795, 5.286], [4.245, 4.676, 7.788], [9.366, 8.758, 5.434], [4.045, 2.17, 8.371], [5.115, 3.989, 11.439], [7.913, 9.271, 6.014], [8.308, 4.665, 6.19], [7.144, 5.593, 5.387], [2.264, 9.379, 8.761], [9.501, 3.103, 13.366], [2.872, 6.86, 6.006], [5.365, 10.351, 8.263], [4.711, 6.192, 9.766], [7.734, 9.245, 7.663], [3.141, 8.451, 11.213], [6.051, 6.814, 5.8], [0.565, 2.403, 11.188], [7.751, 3.126, 6.164], [8.471, 10.236, 11.193], [5.595, 2.242, 17.75], [1.636, 7.13, 13.056], [0.038, 5.858, 14.642], [1.903, 3.441, 7.25], [3.625, 5.976, 12.014], [0.908, 4.65, 6.727], [8.292, 5.664, 18.193], [3.13, 7.452, 12.517], [0.64, 10.018, 6.745], [0.274, 8.526, 6.253], [4.538, 0.976, 7.413], [0.572, 1.097, 10.22], [1.712, 7.989, 5.616], [3.302, 6.072, 17.598], [8.432, 2.219, 18.173], [2.155, 5.753, 21.893], [10.0, 2.333, 19.619], [10.128, 2.258, 21.687], [5.324, 7.772, 17.38], [2.156, 9.254, 21.896], [7.427, 0.551, 18.513], [4.441, 5.568, 19.625], [8.758, 7.467, 19.765], [9.881, 5.674, 19.628], [0.792, 7.455, 20.052], [3.621, 9.252, 23.293], [6.286, 0.509, 22.192], [7.401, 2.26, 21.894], [4.873, 5.758, 21.709], [6.286, 7.507, 22.192], [0.778, 2.125, 18.117], [4.916, 0.506, 23.666], [1.934, 0.846, 16.174], [7.732, 4.009, 23.71], [9.786, 9.207, 19.653], [6.691, 2.683, 13.774], [3.02, 9.061, 17.541], [7.398, 9.259, 21.897], [0.57, 9.158, 18.059], [3.621, 2.252, 23.294], [8.878, 2.257, 23.274], [10.17, 7.508, 23.641], [7.73, 0.51, 23.709], [10.127, 5.756, 21.686], [3.62, 5.752, 23.291], [4.873, 9.258, 21.71], [0.67, 4.068, 20.082], [1.735, 0.374, 18.183], [2.473, 7.502, 23.71], [7.891, 7.258, 16.222], [2.473, 4.002, 23.709], [4.917, 7.504, 23.667], [1.041, 0.502, 22.174], [8.116, 3.913, 16.189], [1.838, 7.474, 18.325], [1.041, 4.002, 22.172], [3.492, 0.58, 19.217], [2.473, 0.502, 23.714], [7.342, 7.494, 18.13], [8.878, 5.756, 23.274], [4.595, 2.237, 19.649], [7.174, 1.013, 16.159], [10.172, 4.004, 23.642], [3.427, 7.464, 19.674], [10.169, 0.507, 23.642], [4.917, 4.006, 23.668], [6.008, 7.674, 19.86], [4.874, 2.259, 21.711], [6.034, 0.595, 20.028], [8.688, 3.973, 19.815], [4.617, 9.085, 19.156], [3.468, 3.883, 19.486], [2.156, 2.251, 21.896], [8.256, 2.376, 14.84], [1.041, 7.503, 22.172], [8.877, 9.257, 23.274], [7.322, 3.904, 18.271], [7.4, 5.758, 21.895], [5.692, 5.374, 17.947], [6.0, 3.919, 19.982], [7.731, 7.507, 23.708], [6.286, 4.008, 22.192], [10.126, 9.257, 21.687], [1.385, 9.901, 14.271], [0.816, 0.414, 20.045], [8.257, 9.297, 18.12], [1.945, 3.837, 16.677], [7.519, 3.658, 11.375], [5.634, 10.204, 17.67], [9.875, 1.034, 15.212], [6.296, 7.0, 13.832], [9.275, 5.734, 16.219], [0.387, 6.087, 17.81], [4.356, 3.696, 13.89], [4.55, 0.706, 15.442], [8.822, 0.494, 19.953], [5.591, 0.776, 12.64], [9.154, 9.106, 14.441], [1.365, 2.044, 13.774], [3.206, 9.559, 15.28]]}, "structure_after_r2SCAN": {"cell_angstrom": [10.5, 10.5, 29.0], "elements": "O Si Si Si O O O Si O O O O O O O Si O O Si Si O O Si O O Si O O Si O Si O Si O Si O O O Si O O O O O Si Si O O O Si O O O O Si O O Si O O O O O Si O Si O Si Si Si O O O O Hf O O O Hf Hf O Hf O Hf Hf O O Hf O O O O Hf O O O O Hf Hf O O O Hf O O Hf O O O O Hf O Hf Hf O O Hf Hf Hf O O O O O O O O O Hf O O Hf Hf Hf Hf O O O O Hf O O O O Tl Tl O O Tl Lu O Tl O O Tl Tl O Lu", "tags": "00010101100101010011101101110001011110000001000010010101011110101100010112121211111222221212111212222222112122211212121121221211112122121122211111111111111111", "positions_angstrom": [[7.743, 0.365, 5.619], [9.655, 6.299, 8.238], [7.18, 1.645, 6.494], [9.81, 7.427, 10.944], [1.966, 5.513, 5.821], [2.904, 4.116, 9.782], [10.245, 7.582, 7.453], [1.949, 9.054, 10.315], [1.64, 0.033, 10.931], [6.762, 8.245, 5.425], [7.498, 1.3, 8.072], [9.639, 0.302, 10.21], [8.402, 5.485, 7.588], [4.172, 7.968, 13.428], [0.429, 5.288, 8.16], [4.582, 5.703, 16.28], [3.124, 0.401, 6.846], [3.268, 7.054, 7.584], [5.41, 0.421, 15.946], [0.885, 0.449, 14.429], [9.993, 6.305, 12.08], [9.973, 4.476, 5.868], [4.125, 4.881, 10.625], [0.675, 8.072, 10.411], [5.882, 6.712, 7.412], [0.666, 5.842, 13.124], [8.843, 8.588, 11.504], [7.181, 10.13, 10.192], [1.796, 0.036, 7.716], [5.55, 1.588, 6.295], [4.544, 6.226, 8.17], [4.746, 5.362, 14.769], [3.195, 3.532, 8.262], [9.121, 6.684, 9.692], [0.421, 2.883, 12.687], [8.223, 0.397, 12.541], [1.16, 4.339, 12.714], [1.057, 1.199, 8.61], [6.973, 10.341, 8.621], [4.412, 6.795, 5.286], [4.245, 4.676, 7.788], [9.366, 8.758, 5.434], [4.045, 2.17, 8.371], [5.152, 3.798, 11.145], [7.913, 9.271, 6.014], [8.308, 4.665, 6.19], [7.144, 5.593, 5.387], [2.264, 9.379, 8.761], [9.463, 3.062, 13.388], [2.872, 6.86, 6.006], [5.365, 10.351, 8.263], [4.738, 6.159, 9.752], [7.734, 9.245, 7.663], [3.149, 8.287, 11.057], [6.051, 6.814, 5.8], [0.441, 2.379, 11.113], [7.751, 3.126, 6.164], [8.508, 10.151, 11.181], [5.374, 1.635, 17.157], [1.802, 6.982, 13.025], [0.114, 5.898, 14.606], [1.903, 3.441, 7.25], [3.652, 5.756, 11.915], [0.908, 4.65, 6.727], [8.137, 4.892, 17.576], [3.238, 7.261, 12.332], [0.64, 10.018, 6.745], [0.274, 8.526, 6.253], [4.538, 0.976, 7.413], [0.586, 1.046, 10.202], [1.712, 7.989, 5.616], [3.114, 5.44, 16.969], [8.124, 1.435, 17.648], [1.869, 4.98, 21.3], [9.662, 1.558, 19.054], [9.842, 1.485, 21.094], [5.114, 7.16, 16.836], [1.87, 8.481, 21.303], [7.136, -0.233, 17.902], [4.228, 4.914, 19.03], [8.485, 6.689, 19.184], [9.658, 4.886, 19.038], [0.528, 6.718, 19.45], [3.336, 8.479, 22.701], [6.0, -0.264, 21.599], [7.115, 1.488, 21.302], [4.587, 4.986, 21.117], [6.0, 6.734, 21.599], [0.443, 1.356, 17.589], [4.63, -0.267, 23.074], [1.867, 0.317, 15.776], [7.446, 3.236, 23.118], [9.503, 8.43, 19.055], [6.525, 2.353, 13.249], [2.767, 8.392, 17.034], [7.112, 8.486, 21.304], [0.279, 8.422, 17.435], [3.335, 1.479, 22.701], [8.592, 1.485, 22.682], [9.884, 6.735, 23.048], [7.444, -0.263, 23.116], [9.841, 4.984, 21.094], [3.334, 4.98, 22.699], [4.587, 8.485, 21.118], [0.409, 3.282, 19.504], [1.464, -0.35, 17.68], [2.187, 6.729, 23.117], [7.652, 6.429, 15.641], [2.188, 3.23, 23.117], [4.631, 6.731, 23.074], [0.756, -0.27, 21.582], [7.799, 3.14, 15.706], [1.563, 6.743, 17.711], [0.755, 3.23, 21.579], [3.214, -0.093, 18.684], [2.187, -0.271, 23.122], [7.107, 6.657, 17.577], [8.592, 4.984, 22.681], [4.337, 1.561, 19.053], [6.976, 0.352, 15.546], [9.886, 3.231, 23.05], [3.151, 6.768, 19.082], [9.883, -0.266, 23.049], [4.631, 3.233, 23.075], [5.718, 6.849, 19.287], [4.588, 1.486, 21.118], [5.734, -0.221, 19.4], [8.417, 3.225, 19.241], [4.356, 8.386, 18.54], [3.237, 3.21, 18.825], [1.87, 1.478, 21.303], [8.065, 1.695, 14.222], [0.755, 6.731, 21.579], [8.591, 8.484, 22.682], [7.078, 3.165, 17.661], [7.114, 4.985, 21.302], [5.517, 4.761, 17.341], [5.726, 3.206, 19.407], [7.445, 6.734, 23.116], [6.0, 3.235, 21.6], [9.84, 8.484, 21.094], [1.369, 9.569, 13.756], [0.517, -0.387, 19.487], [7.946, 8.508, 17.508], [1.779, 3.134, 16.368], [7.495, 3.478, 11.091], [5.27, 9.619, 16.958], [9.834, 0.586, 14.816], [6.362, 6.512, 13.375], [9.066, 4.894, 15.589], [0.203, 5.262, 17.277], [4.189, 3.316, 13.592], [4.381, 0.334, 14.757], [8.515, -0.312, 19.364], [5.142, 0.691, 12.021], [9.124, 8.542, 14.57], [1.289, 1.789, 13.551], [3.117, 9.122, 14.883]]}, "run_times": ["melt and quench of 2 cells with the learned potential PET-MAD, 64 runs (158 atoms): 1,978 to 5,809 s each on 4 vCPUs (AMD EPYC, Intel Xeon).", "r²SCAN relaxation, 126 runs (158 atoms): 113 to 1,008 s each on 16 vCPUs (AMD EPYC, Intel Xeon).", "HSE06 single point, 3 runs (158 atoms): 393 to 486 s each on 16 vCPUs (AMD EPYC)."]}